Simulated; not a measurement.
{"formula": "Si(SO4)2", "space_group": "C2/m", "property": "band gap", "method": {"name": "HSE06, without phonons or spin–orbit coupling, but for the values that name the coupling", "program": "dft"}, "notes": ["Coordinates of k are in the reciprocal axes of the conventional cell."], "caution": "The crystal's structure or ground state is in some doubt; see the notes after the results.", "structure": {"cell": {"a": 8.756, "b": 6.89, "c": 4.324, "beta": 96.12}, "sites": [["Si", "2a", 0, 0, 0], ["S", "4i", 0.1969, 0, 0.65], ["O", "4i", 0.1589, 0, 0.3065], ["O", "4i", 0.357, 0, 0.7303], ["O", "8j", 0.1071, 0.1643, 0.7921]], "relaxed_in": "r²SCAN+rVV10", "starting_structure": "a calculated one from the Alexandria database"}, "values": {"band_gap_eV": 7.39, "gap_type": "indirect", "valence_top_at": "zone-boundary point k = (0, 0, 0.5)", "conduction_bottom_at": "Γ", "least_direct_gap_eV": 7.56, "least_direct_gap_at": "Γ", "band_gap_with_spin_orbit_eV": 7.39}, "ground_state": {"method": "r²SCAN+rVV10", "program": "dft", "energy_above_hull_meV_per_atom": 96, "band_gap_eV": 6.11, "magnetic_order": "none"}, "notes_on_the_results": {"notes": ["Spin–orbit coupling doesn't change the gap in r²SCAN on this structure, and so is taken not to change HSE06's.", "The remaining notes are on the crystal's structure and ground state.", "The crystal's relaxation moved far from the starting structure.", "The crystal lies 96 meV per atom above another structure of this formula, one from our own calculations in space group R-3, whose strongest bonds, judged by their lengths, form layers."], "on_the_method": {"known_error": "In our tests on 19 crystals other than halides to which it gave over 6 eV, HSE06 missed the measured gap, mostly an edge of absorption, by 0.65 eV on average, and was usually too narrow."}}, "run_times": {"this_property": ["HSE06 single point with band energies (11 atoms, 50 k-points, bands at 4 k-points): 11 s on 16 vCPUs (AMD EPYC).", "r²SCAN single point, 2 runs (11 atoms): 8 s (64 k-points) and 16 s (324 k-points) on 4 vCPUs (AMD EPYC).", "r²SCAN single point with band energies, 2 runs (11 atoms, 64 k-points): 8 s (bands at 10 k-points) and 18 s (bands at 133 k-points) on 4 vCPUs (AMD EPYC).", "r²SCAN+SOC single point with band energies (11 atoms, 64 k-points, with a search for the band edges over many further k-points): 8 s on 16 vCPUs (AMD EPYC).", "Together these used 8.4 vCPU-minutes.", "Of these, the runs added for a study of the band edges with spin–orbit coupling (methods run: r²SCAN, r²SCAN+SOC) used 5.5 vCPU-minutes.", "A calculation may also rest on runs that weren't added for it."]}}